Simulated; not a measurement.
{"formula": "V5Co", "space_group": "Cmmm", "property": "relaxed structure and formation energy", "method": {"name": "r²SCAN", "program": "dft", "known_error": "On magnetic metals in our tests, it missed measured formation enthalpies by 0.08 eV per atom and volumes by 2% on average. Its competing phases and elements may have used any of our builds. Put on one zero, their energies agreed within 0.13 meV per atom in nine of ten, but about one magnetic run in fifty ended in another state."}, "notes": ["A learned potential took the relaxation's first steps, and DFT finished it. No distortion of lower symmetry was looked for, except any that an order of spins or orbitals brings, so the crystal may be unstable against one.", "The hull is built from a list of measured and predicted phases of these elements, in the same method. Most of those were relaxed by a learned potential and then loosely by DFT, which in a few left the potential's cell as it was.", "In our tests the cohesive energies of 22 transition metals missed by 0.4 eV per atom on average, and a compound carries its elements' errors in proportion.", "The states at the Fermi level are averaged over about 0.1 eV.", "A label such as V1 counts that element's sites, in the structure's order.", "The formation energy is relative to bcc V and ferromagnetic fcc Co (lower in r²SCAN than its usual form).", "r²SCAN puts the magnetic metals Cr, Fe and Co too low in energy beside many of their compounds, so one that has been made can seem unstable, most of all where that element is among its competing phases. In our tests, the formation energies of CoSb, Co₂P, Zr₂Co, HfCo₂, FeGe, FeSi and Cr₃Si lay about 0.1 to 0.2 eV per atom above measured ones, but those of Pt's alloys with Cr or Fe (CrPt₃, FePt, FePt₃ and Fe₃Pt) lay about as far below.", "r²SCAN can give a metal moments that are too large, or that the real one lacks, and can choose the wrong order."], "structure": {"cell": {"a": 4.219, "b": 12.23, "c": 2.949}, "sites": [["V", "2a", 0, 0, 0], ["V", "4i", 0, 0.3349, 0], ["V", "4j", 0, 0.1651, 0.5], ["Co", "2c", 0.5, 0, 0.5]], "relaxed_in": "r²SCAN", "before_relaxation": {"source": "a calculated one from the Alexandria database", "space_group": "Cmmm", "cell": {"a": 4.218, "b": 12.312, "c": 2.959}, "sites": [["V", "2a", 0, 0, 0], ["V", "4i", 0, 0.3348, 0], ["V", "4j", 0, 0.1645, 0.5], ["Co", "2c", 0.5, 0, 0.5]]}}, "values": {"formation_energy_eV_per_atom": -0.077, "energy_above_hull_meV_per_atom": 30, "cohesive_energy_eV_per_atom": 4.76, "band_gap_eV": 0.0, "states_at_fermi_level_per_eV_per_atom": 0.94, "unenhanced_sommerfeld_coefficient_mJ_per_K2_per_mol_of_atoms": 2.21, "density_g_per_cm3": 6.84, "volume_Å3_per_atom": 12.68, "magnetic_order": "ferrimagnetic", "kind_of_order_is_decided_in_this_method": true, "net_moment_μB_per_formula_unit": 0.2, "dimensions_of_bonding": 3, "is_polar": false, "nearest_neighbours_Å": {"V–Co": 2.5, "V–V": 2.5}, "neighbours": {"V1": "10 V (4 at 2.50, 4 at 2.92 and 2 at 2.95 Å) and 4 Co at 2.57 Å", "V2": "2 Co at 2.50 Å and 12 V (6 at 2.55 to 2.57 and 6 at 2.92 to 2.96 Å)", "V3": "12 V (8 at 2.50 to 2.57 and 4 at 2.95 to 2.96 Å) and 2 Co at 2.92 Å", "Co": "12 V (4 at 2.50, 4 at 2.57 and 4 at 2.92 Å) and 2 Co at 2.95 Å"}, "lowest_mixture_of_other_formulas": [{"formula": "V3Co", "space_group": "Pm-3n", "share_of_atoms": 0.667, "formation_energy_eV_per_atom": -0.16, "structure_is_from": "the Materials Project"}, {"formula": "V", "share_of_atoms": 0.333}], "energy_above_that_mixture_meV_per_atom": 30}, "notes_on_the_results": {"notes": ["Another structure of this formula, one from Alexandria in space group Cmmm too but with its atoms arranged differently, lies 8 meV per atom below the crystal. That structure has a formation energy of −0.084 eV per atom and 12.7 Å³ per atom, and is listed with 6 atoms in its primitive cell. On its own mesh of k-points, that structure's gap is zero in r²SCAN."]}, "run_times": {"relaxation_and_ground_state": ["The learned potential PET-OMat, first guess at the structure, which DFT may not use (6 atoms): 13 s on 4 vCPUs (AMD EPYC).", "r²SCAN single point, 30 runs: from 7 s (6 atoms, 560 k-points, light settings) to 53 s (12 atoms, 280 k-points, spin-polarised, light settings) on 4 vCPUs, summing to 11 min.", "r²SCAN single point, 14 runs (12 atoms, spin-polarised): from 9 s to 19 s (both of those: 320 k-points, light settings) on 16 vCPUs, summing to 3.2 min.", "r²SCAN relaxation, 6 runs (spin-polarised): from 11 s (6 atoms, 486 k-points, 6 steps) to 23 s (12 atoms, 594 k-points, 4 steps) on 16 vCPUs (AMD EPYC), summing to 1.9 min.", "r²SCAN single point with band energies (6 atoms, 1,188 k-points, bands at 432 k-points, spin-polarised): 18 s on 16 vCPUs (AMD EPYC).", "Together these used 2.2 vCPU-hours."]}}